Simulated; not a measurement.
{"step": "cyclo[CH(SiH2)CHCHCHCH]* → (Cp)* + SiH2*", "abbreviations": {"Cp": "cyclopentadienyl, C5H5"}, "face": "TaSi₂(10-12)", "about": "Part of a network of reactions for the thermal atomic layer deposition of TaSi2 on itself. The slab was cut from the crystal at rev-vdW-DF2's lattice (a = 4.800, c = 6.586 Å), and is 7.6 Å thick, with its lowest 52% of atoms held and Si outermost. In rev-vdW-DF2 it had the lowest surface energy of 24 endings of 6 low-index faces that aren't polar, each in its smallest cell, at chemical potentials midway between those of the film's equilibria with its two neighbouring solids. In rev-vdW-DF2's tests of this slab with Cl, CO and an adatom, a finer k-mesh than the energies' moved an energy of adsorption by up to 0.009 eV (0.6%), a wider cell (where the site was the same) by 0.01 eV (0.7%), and more held layers by 0.06 eV (3.8%), where the percentages are of those energies' mean size.", "method": "Plane-wave PAW DFT in our DFT code. rev-vdW-DF2 made the structures and vibrations, from starts that learned potentials proposed, and r²SCAN+rVV10, optB88-vdW and RPBE are single points on those structures. optB88-vdW is close kin to rev-vdW-DF2, so their agreement shows little, and RPBE has no dispersion, so it binds large fragments too weakly. A star marks what is adsorbed. Each fragment is alone in its cell on a clean face, where a film that grows is crowded and rough. Energies are electronic, with no zero-point energy unless they say so. The slab is Ta27Si60, with its lowest 45 atoms held, in a cell of 1.53 nm² by 25 Å, with a dipole correction. Its k-mesh is 2×2 shifted for structures and 3×3 shifted for energies, which are extrapolated from a Gaussian smearing of 0.2 eV. Each energy had a search for lower electronic states. rev-vdW-DF2's also tested for a magnet, and the other methods have spin only where it found one. Wavenumbers are with the slab held still, so by the reduced mass the stretch of a bond to one of its atoms is too low, by up to about half where that atom is much the lighter. Reactants and products are each at their lowest found, and apart, from runs that aren't among those timed here. Atoms count as bonded within 1.22 times the sum of their covalent radii plus 0.1 Å, and hollows of different stacking aren't told apart.", "search": "The learned potential PET-MAD began 18 scans and 40 guesses with the bonds half made, and refined the lowest, which it also tried at 24 other places. Another learned potential climbed from 32 copies of the lowest tops. DFT tried 3 of the lowest paths, and a lower one may exist. Moves between sites and conformers are taken to be faster than the step. One calculator jumped between all these structures, which is the likely cause of any warning on its trajectory's energy.", "known_errors": ["Against 15 barriers of small molecules on Ru, Rh, Ir and NiAl, derived from measurements (three are those of functionals that match molecular beams, one of them RPBE), the mean absolute error was 0.41 eV (46% of the mean size) in rev-vdW-DF2, 0.50 (55%) in r²SCAN+rVV10, 0.35 (39%) in optB88-vdW and 0.16 (18%) in RPBE. On average rev-vdW-DF2 put the 7 from the gas 0.56 eV (77%) too low, the 5 splittings on the surface 0.29 eV (31%) too low and the 3 recombinations 0.28 eV (22%) too high. In rev-vdW-DF2, 29 differences between them of over 0.2 eV (0.87 on average) were 58% off, and 86% had the right sign. So rev-vdW-DF2 missed our pass mark (0.2 eV and 25%, with differences under 50% off and 85% right in sign). RPBE met it. Trends between faces are barely tested. No measured case had a halogen, a precursor or a large ligand, or was on Mo or a silicide.", "A random 162 steps were searched again on PET-MAD alone, about three times as hard and from another seed. In rev-vdW-DF2 its top was over 0.1 eV lower (about 14% of a typical barrier) in 24, and that much higher in 11. Only 10 of the lower ones were converged saddles that lead to the products, and those were at most 0.5 eV lower.", "As a test of the program alone, VASP made r²SCAN+rVV10 single points on the same structures for 1099 steps of smaller fragments without spin. Its barriers differed from our DFT code's by a mean 0.004 eV (0.6% of their mean size), and by at most 0.03."], "outcome": "The top is a saddle that was converged on DFT's forces, with a negative curvature along its mode. DFT relaxations from its two sides gave the structures before and after it. Those could stop at 0.05 eV/Å, so either may be a shelf and no true minimum.", "top_above_the_reactants_eV": {"rev-vdW-DF2": 1.01, "r²SCAN+rVV10": 1.12, "optB88-vdW": 1.01, "RPBE": 0.96, "range": "0.16 eV, 16% of their mean size (0.11 eV without RPBE)"}, "reaction_energy_eV": {"rev-vdW-DF2": 0.4, "r²SCAN+rVV10": 0.4, "optB88-vdW": 0.44, "RPBE": 0.14, "range": "0.30 eV, 87% of their mean size (0.04 eV without RPBE)", "signs": "agree"}, "rates": {"about": "By transition-state theory, at kT/h over the highest in free energy of the top and the two sides, with no tunnelling, diffusion or count of equivalent paths. Where two fragments meet, a constant is per site, and is to be multiplied by both coverages. The adsorbate's atoms vibrate harmonically on a rigid slab, with imaginary modes and those under 50 cm⁻¹ raised to that, which understates the entropy of what is loosely bound.", "°C": [200, 300, 400], "forward": {"rev-vdW-DF2_zero_point_change_to_the_top_eV": -0.07, "rev-vdW-DF2_prefactor_over_the_top_at_300_°C_per_s": "6.7e+13", "log10_rate_constant_per_s": {"rev-vdW-DF2": [3.6, 5.5, 6.8], "r²SCAN+rVV10": [2.5, 4.6, 6.0], "optB88-vdW": [3.7, 5.5, 6.8], "RPBE": [4.2, 6.0, 7.2], "range": [1.7, 1.4, 1.2], "range_without_RPBE": [1.2, 0.9, 0.8]}}, "backward": {"rev-vdW-DF2_zero_point_change_to_the_top_eV": 0.0, "rev-vdW-DF2_prefactor_over_the_top_at_300_°C_per_s": "2.8e+12", "log10_rate_constant_per_s": {"rev-vdW-DF2": [5.9, 7.1, 7.9], "r²SCAN+rVV10": [4.8, 6.2, 7.1], "optB88-vdW": [6.4, 7.5, 8.2], "RPBE": [3.8, 5.3, 6.4], "range": [2.6, 2.2, 1.8], "range_without_RPBE": [1.6, 1.3, 1.1]}}}, "in_rev-vdW-DF2": {"apart": {"cyclo[CH(SiH2)CHCHCHCH]*": "Si to 1 Si and 2 Ta; H to 1 Ta; C to 1 Si (×2); C to 1 Ta", "(Cp)*": "C to 1 Ta (×2); C to 1 Si", "SiH2*": "Si to 2 Si and 2 Ta; H to 1 Ta"}, "along_the_path": {"before": {"eV_against_the_top_on_the_structures_mesh": -0.98, "parting_Si1–C4_Å": 1.94, "bonded": "Si to 1 Si and 2 Ta; H to 1 Ta; C to 1 Si (×2); C to 1 Ta"}, "top": {"eV_against_the_top_on_the_structures_mesh": 0.0, "parting_Si1–C4_Å": 2.5, "bonded": "Si to 1 Si and 2 Ta; H to 1 Ta; C to 1 Ta; C to 1 Si"}, "after": {"eV_against_the_top_on_the_structures_mesh": -0.13, "parting_Si1–C4_Å": 3.05, "bonded": "Si to 1 Si and 2 Ta; H to 1 Ta; C to 1 Ta; C to 1 Si"}}, "at_the_top": {"bonds_to_the_slab_Å": {"Si1–Si(s)": [2.45], "Si1–Ta(s)": [2.57, 2.79], "H2–Ta(s)": [1.96], "C10–Ta(s)": [2.76], "C12–Si(s)": [1.99]}, "own_bonds_Å": {"Si1–H2": 1.61, "Si1–H3": 1.5, "C4–C6": 1.41, "C6–C8": 1.45, "C8–C10": 1.39, "C4–C12": 1.49, "C10–C12": 1.49}, "bader_charge_e": -0.9, "bader_charges_e": {"Si1": 1.06, "C4": -0.16, "C6": -0.1, "C8": -0.1, "C10": -0.16, "C12": -0.51}, "work_function_eV": {"clean": 4.94, "with_it": 4.33}, "d_band_centre_of_the_bonded_atoms_when_clean_eV": 0.61, "largest_move_of_a_slab_atom_Å": 0.21, "wavenumbers_cm-1": "226i 79 108 155 163 207 226 274 313 457 537 568 611 619 680 710 759 794 832 866 901 930 963 1013 1040 1067 1216 1251 1305 1339 1359 1440 1488 2078 3013 3093 3109 3123 3144", "structure_Å": "Si1 0.00 0.00 1.13; H2 0.48 -1.54 1.16; H3 0.60 0.40 2.45; C4 -2.08 -0.81 2.25; H5 -1.56 -0.22 3.01; C6 -2.15 -2.21 2.27; H7 -1.47 -2.87 2.81; C8 -3.43 -2.62 1.73; H9 -3.81 -3.64 1.75; C10 -4.13 -1.49 1.32; H11 -5.19 -1.44 1.09; C12 -3.27 -0.29 1.53; H13 -3.74 0.61 1.92; Ta(s) -0.37 1.06 -1.18; Ta(s) 1.00 -1.86 -0.71; Si(s) 2.08 0.59 -0.02; Ta(s) -3.62 -2.55 -1.17; Si(s) -2.72 0.11 -0.34"}}, "run_times": ["a search for a fragment's poses with the learned potential PET-MAD (100 atoms): 1,432 s on 16 vCPUs (Intel Xeon).", "a search for a step's saddles with the learned potential PET-MAD (100 atoms): 1,672 s on 16 vCPUs (Intel Xeon).", "rev-vdW-DF2 search for a saddle and its ends in our DFT code, with the learned potential PET-MAD choosing the steps (100 atoms): 941 s on 16 vCPUs (AMD EPYC).", "rev-vdW-DF2 relaxation of a slab in our DFT code (87 atoms): 36 s on 16 vCPUs (AMD EPYC).", "rev-vdW-DF2 single point on a slab in our DFT code, with a search for lower electronic states, 3 runs (87 to 100 atoms): 24 to 601 s each on 16 vCPUs (AMD EPYC, Intel Xeon).", "r²SCAN+rVV10 single point on a slab in our DFT code, with a search for lower electronic states, 2 runs (87 to 100 atoms): 135 to 470 s each on 16 vCPUs (AMD EPYC, Intel Xeon).", "optB88-vdW single point on a slab in our DFT code, with a search for lower electronic states, 2 runs (87 to 100 atoms): 43 to 82 s each on 16 vCPUs (AMD EPYC).", "RPBE single point on a slab in our DFT code, with a search for lower electronic states, 2 runs (87 to 100 atoms): 48 to 215 s each on 16 vCPUs (AMD EPYC, Intel Xeon).", "searches for saddles and their ends with a learned potential, and not DFT (100 atoms): 25 s on one shared H100.", "rev-vdW-DF2 force constants of an adsorbate by finite differences in our DFT code, 3 runs (100 atoms): 703 to 896 s each on 16 vCPUs (AMD EPYC, Intel Xeon)."]}